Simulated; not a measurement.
{"formula": "Tl2Hg2PdCl8", "space_group": "C2/m", "property": "dielectric response", "method": {"name": "r²SCAN perturbation theory for the field, and r²SCAN+rVV10 finite displacements for the vibrations, at 0 K", "program": "dft", "known_error": "In our tests against measurements, in r²SCAN, electronic permittivities under 5, in transition metals' compounds, were typically 10% off (4 crystals), and static ones under 20 were 4% off (85, mostly measured at room temperature)."}, "notes": ["The indices and the reflectance, at normal incidence, hold well below the gap and above the vibrations, and the polarisability is by Clausius and Mossotti's relation. A single permittivity is a mean over directions, and the single index and the reflectance follow from the mean electronic permittivity. The principal indices are listed lowest first, and the birefringence is their spread.", "Tensors have x along a and y in the plane of a and b, and a Born tensor is that of the atom at its site's listed position, with a row for each direction of the field. An element's sites are numbered in the structure's order.", "The listed frequencies are harmonic, at Γ and transverse, with each degenerate set given once. Stability away from Γ wasn't calculated.", "The values leave out spin–orbit coupling.", "The remaining notes are on the crystal's structure and ground state.", "In our tests on compounds of Rh, Ir, Pd, Pt or Au with oxygen or a halogen, the gap in r²SCAN+rVV10 was typically 30 to 50% narrower than HSE06's, which may itself be too wide."], "values": {"static_permittivity": 12.1, "electronic_permittivity": 4.12, "ionic_permittivity": 7.94, "refractive_index": 2.03, "principal_refractive_indices": [1.968, 1.975, 2.144], "birefringence": 0.176, "reflectance_below_the_gap": 0.116, "electronic_polarisability_Å3_per_formula_unit": 41.3, "static_permittivity_tensor": [[11.1, 0, -2.4], [0, 12.9, 0], [-2.4, 0, 12.2]], "electronic_permittivity_tensor": [[4.39, 0, 0.33], [0, 3.9, 0], [0.33, 0, 4.08]], "born_charges_e": [{"site": "Tl", "mean": 1.92, "tensor": [[2.22, 0, -0.23], [0, 1.88, 0], [-0.12, 0, 1.66]]}, {"site": "Hg", "mean": 2.14, "tensor": [[2.44, 0, 0.11], [0, 1.49, 0], [0.03, 0, 2.5]]}, {"site": "Pd", "mean": 0.99, "tensor": [[0.74, 0, 0.6], [0, 1.25, 0], [0.53, 0, 0.97]]}, {"site": "Cl1", "mean": -1.08, "tensor": [[-1.26, 0, 0.14], [0, -0.81, 0], [0.15, 0, -1.16]]}, {"site": "Cl2", "mean": -1.15, "tensor": [[-1.36, 0, -0.27], [0, -0.95, 0], [-0.37, 0, -1.13]]}, {"site": "Cl3", "mean": -1.17, "tensor": [[-1.2, -0.1, -0.03], [-0.12, -1.12, 0.04], [0.02, 0.05, -1.18]]}], "infrared_active_frequencies_cm-1": [34, 38, 45, 51, 61, 61, 65, 87, 103, 115, 119, 152, 165, 196, 290, 326, 327, 340], "permittivity_that_each_adds": [0.03, 0.5, 0.03, 2.62, 1.84, 0.03, 1.82, 0.22, 0.02, 0.42, 0.0, 0.1, 0.04, 0.06, 0.0, 0.04, 0.15, 0.01], "other_optical_frequencies_cm-1": [28, 32, 34, 40, 55, 62, 74, 84, 85, 91, 103, 113, 153, 184, 272, 282, 310, 345], "highest_polar_longitudinal_frequency_cm-1": 347}, "structure": {"cell": {"a": 11.287, "b": 6.633, "c": 9.571, "beta": 108.74}, "sites": [["Tl", "4i", 0.3983, 0, 0.1663], ["Hg", "4i", 0.134, 0, 0.4029], ["Pd", "2a", 0, 0, 0], ["Cl", "4i", 0.0849, 0, 0.6959], ["Cl", "4i", 0.3517, 0, 0.5068], ["Cl", "8j", 0.138, 0.2431, 0.1305]], "relaxed_in": "r²SCAN+rVV10", "starting_structure": "a measured one from the Crystallography Open Database"}, "ground_state": {"method": "r²SCAN+rVV10", "program": "dft", "energy_above_hull_meV_per_atom": 0, "magnetic_order": "none"}, "notes_on_the_results": {"notes": ["Of the 7.94 that the ions add to the mean permittivity, 2.62 comes from the vibration at 51 cm⁻¹ (kinetic energy 49% Cl, 21% Pd and 20% Tl), 1.84 from that at 61 cm⁻¹ (39% Pd, 37% Cl and 15% Tl) and 1.82 from that at 65 cm⁻¹ (43% Cl, 29% Pd and 18% Hg). The lowest vibration that adds 0.1 or more is at 38 cm⁻¹ (51% Tl, 35% Hg and 13% Cl), and adds 0.50. The polar vibrations' mean frequency, weighted by what each adds and taken over inverse squares, is 58 cm⁻¹.", "The lowest optical vibration's kinetic energy is 90% Hg and 10% Cl, and the highest one's 78% Cl and 22% Hg.", "The structure's symmetry forbids piezoelectricity."]}, "run_times": {"this_property": ["r²SCAN+rVV10 finite-difference Γ-point phonons with their ground state (13 atoms, 48 k-points): 97 s on 16 vCPUs (AMD EPYC).", "r²SCAN DFPT permittivity and Born charges with their ground state (13 atoms, 48 k-points, further k-points of its own for the field's response): 27 s on 16 vCPUs (AMD EPYC).", "Together these used 33 vCPU-minutes."]}}